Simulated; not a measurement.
{"formula": "BiThTe", "space_group": "P4/nmm", "property": "electric field gradients and quadrupole couplings", "method": {"name": "r²SCAN+rVV10", "program": "dft", "known_error": "In our tests on 74 crystals, 83 quadrupole couplings of various elements lay typically 10% from the measured ones, and within 25% four times in five, though small ones can be far off."}, "notes": ["The gradients are for atoms at rest. Vzz is the tensor's principal value of largest size. A coupling is the size of eQVzz/h, for the isotope's tabulated quadrupole moment Q (Stone, IAEA, INDC(NDS)-0833, 2021, and for Bi arXiv:2503.19488). The gradients are calculated with harder PAW data than usual, which can change the gradients at elements other than Bi by about a tenth.", "Spin–orbit coupling is left out, which can move the gradients at and beside Bi, Th and Te. In our tests it moved some heavy elements' by next to nothing, and Bi's in Bi₂Se₃ by over half."], "caution": "Some of these results are doubtful; see the notes after them.", "values": {"sites": {"Bi": {"Vzz_1e21_V_per_m2": -56.2, "asymmetry": 0.0, "Vzz_axis": "along c", "isotope": "209Bi", "quadrupole_coupling_size_MHz": 573, "highest_NQR_line_MHz": 95.6}, "Th": {"Vzz_1e21_V_per_m2": -8.22, "asymmetry": 0.0, "isotope": "229Th", "quadrupole_coupling_size_MHz": 618, "highest_NQR_line_MHz": 185}, "Te": {"Vzz_1e21_V_per_m2": -8.22, "asymmetry": 0.0}}}, "structure": {"origin_choice": 2, "cell": {"a": 4.504, "c": 9.191}, "sites": [["Bi", "2a", 0.75, 0.25, 0], ["Th", "2c", 0.25, 0.25, 0.274], ["Te", "2c", 0.25, 0.25, 0.6317]], "relaxed_in": "r²SCAN+rVV10", "starting_structure": "a calculated one from the Materials Project"}, "ground_state": {"method": "r²SCAN+rVV10", "program": "dft", "energy_above_hull_meV_per_atom": 0, "magnetic_order": "none"}, "notes_on_the_results": {"notes": ["By Löwdin's projections, Bi's p orbital along the axis of Vzz holds 1.28 electrons, and the two across it 1.03 each on average. These counts move charge from anions to cations, so they compare only between sites with like neighbours, and to about 0.03 electron. In our tests such counts followed large changes of a gradient, but not always those of about 10%.", "At Th and Te, a coarser mesh of k-points may change the gradient by up to a quarter, or by 0.04 × 10²¹ V/m² where it is small."]}, "run_times": {"this_property": ["r²SCAN+rVV10 single point with electric field gradients (6 atoms, 2,028 k-points, 800 eV cutoff): 26 s on 16 vCPUs (AMD EPYC).", "r²SCAN+rVV10 single point with electric field gradients (6 atoms, 980 k-points, 800 eV cutoff): 66 s on 4 vCPUs (AMD EPYC).", "r²SCAN+rVV10 single point (6 atoms, 486 k-points): 23 s on 4 vCPUs (AMD EPYC).", "Together these used 13 vCPU-minutes."]}}